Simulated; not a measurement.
{"formula": "Au4SiP8", "space_group": "I4_1/a", "property": "spin–orbit splittings at the band edges", "method": {"name": "r²SCAN with spin–orbit coupling", "program": "dft", "known_error": "In our tests on 11 semiconductors with no atom heavier than tellurium, r²SCAN's split-off energies were typically 5% under the measured ones (in Carrier and Wei, arXiv:cond-mat/0403409), while its gaps are usually too narrow, and its spin splittings have had only one test against measurement (Sakano et al., arXiv:1205.3005)."}, "notes": ["The bands, and so the gap, were made self-consistent with spin–orbit coupling, with no atom moved.", "The crystal has an inversion, which with time reversal keeps every level twofold, so no band's spins are split.", "Coordinates of k are in the reciprocal axes of the conventional cell."], "structure": {"origin_choice": 2, "cell": {"a": 12.94, "c": 5.897}, "sites": [["Au", "16f", 0.0341, 0.0639, 0.6949], ["Si", "4a", 0, 0.25, 0.125], ["P", "16f", 0.0936, 0.1471, 0.36], ["P", "16f", 0.1599, 0.4722, 0.0938]], "relaxed_in": "r²SCAN", "starting_structure": "a guess, made by putting other elements into another crystal's structure, and relaxing or resizing it with learned potentials"}, "values": {"r²SCAN_gap_without_the_coupling_eV": 0.84, "r²SCAN_gap_with_the_coupling_eV": 0.83, "valence_top_at": "near k = (0.79, 0.04, 0.13)", "conduction_bottom_at": "near k = (0.01, 0, 0.43)", "valence_spin_splitting_meV": 0, "valence_spin_splitting_coefficient_α_eV_Å": 0, "conduction_spin_splitting_meV": 0, "conduction_spin_splitting_coefficient_α_eV_Å": 0}, "ground_state": {"method": "r²SCAN", "program": "dft", "energy_above_hull_meV_per_atom": 83, "magnetic_order": "none"}, "notes_on_the_results": {"notes": ["Without the coupling, neither edge is a threefold level that lies clear of the other bands, so no split-off energy is given.", "The remaining notes are on the crystal's structure and ground state.", "At its size, the gap in r²SCAN is typically 20 to 40% too narrow, by our tests, and can be under half the real one."]}, "run_times": {"this_property": ["r²SCAN+SOC single point with band energies (26 atoms, 45 k-points, with a search for the band edges over many further k-points): 69 s on 16 vCPUs (Intel Xeon)."]}}